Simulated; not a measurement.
{"formula": "Pd5AgAu2", "space_group": "Pbam", "property": "Bader charges", "method": {"name": "r²SCAN, with Bader's analysis of the density", "program": "our DFT code", "known_error": "In our tests on over 100 crystals, our DFT code's and VASP's mean charges of an element differed by 0.01 e in the median, and by about 0.3 e at most, in perchlorates, where our DFT code's match a calculation with all the electrons."}, "notes": ["A Bader charge is not an oxidation state: in a salt it's usually smaller, and in an alloy it also counts how the atoms share the space.", "Our own script averages the atoms' charges, and gives any maximum of the density on a bond between two like atoms of a non-metal or metalloid to those atoms.", "Electrons between the atoms, as in an electride, count as an atom's unless the density has a maximum there.", "The values leave out spin–orbit coupling."], "structure": {"cell": {"a": 5.66, "b": 11.331, "c": 3.944}, "sites": [["Pd", "2a", 0, 0, 0], ["Pd", "4g", 0.0067, 0.2498, 0], ["Pd", "4h", 0.243, 0.8739, 0.5], ["Ag", "2c", 0, 0.5, 0], ["Au", "4h", 0.2476, 0.626, 0.5]], "relaxed_in": "r²SCAN", "starting_structure": "a calculated one from the Alexandria database"}, "values": {"mean_charges_e": {"Pd": 0.02, "Ag": 0.23, "Au": -0.17}, "mean_basin_volumes_Å3": {"Pd": 15.3, "Ag": 14.8, "Au": 17.5}}, "ground_state": {"method": "r²SCAN", "program": "our DFT code", "energy_above_hull_meV_per_atom": 2, "magnetic_order": "none"}, "run_times": {"this_property": ["Our DFT code, r²SCAN single point with Bader charges (16 atoms, 324 k-points): 26 s on 16 vCPUs (Intel Xeon)."]}}